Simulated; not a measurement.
{"property": "binding energies and charge levels of a defect pair", "host": "monoclinic HfO₂", "formula": "HfO2", "space_group": "P2_1/c", "defect": "Sc on a site of Hf next to Y on a site of Hf", "symbol": "Sc_Hf–Y_Hf", "method": "The defects' values and the gaps are calculated by DFT, and not measured. The main ones are the hybrid HSE06's, with PBE0's and r²SCAN's beside them where those were obtained. The program is the DFT code, a plane-wave PAW code, at 420 eV, with one mean-value k-point in each supercell. In every functional the cell is held at r²SCAN's lattice, and the host's sites and the distances between them are r²SCAN's. At each charge r²SCAN relaxed many starts in the small cell (sites, bonds made or broken, spins and random moves), and the best of those in the main cell. HSE06 then relaxed the best few at the charges that might be stable, with further starts where a carrier might settle on one atom. PBE0, whose gap is wider, relaxed HSE06's lowest states again. Charged cells have Kumagai and Oba's correction (Phys. Rev. B 89, 195205), by our own code, with the static permittivity. Band edges are the perfect crystal's in the same functional, a hybrid's from a coarse mesh plus r²SCAN's change to a fine one, and they aren't shifted to the measured gap. As a check of the size, r²SCAN's lowest structures were relaxed again in the large cell. There is no spin–orbit coupling, dispersion term or vibrational energy. Each run's spin is collinear and fixed. Open shells with no net spin were tried only on dangling bonds in a covalent crystal, or where some moments had turned over by themselves. Holes on separate anions were mostly tried only with parallel spins, so their net spin is undecided.", "known_error": "Against 60 measured levels of pairs, most of them in Si and none a deep one in an oxide, this method's HSE06 missed by 0.09 eV on average and by at most 0.42, so close levels or spins may be in the wrong order, and 14 of the 60 came out metastable or at or beyond a band's edge. Against 18 measured binding energies HSE06 missed by 0.21 eV on average and by at most 0.74, nearly always binding too strongly. Other functionals' values weren't checked against measurements. Levels in wide-gap oxides and nitrides are probably less sure, since they move with the share of exact exchange. The large cell moved about 95% of r²SCAN's levels and bindings by 0.09 eV or less, though it tends to move a layered host's further. Searching 61 defects again, with three times the random moves, found a lower state in HSE06 for 5 of them, by 0.2 to 0.5 eV, and at 7 of 183 stable charges.", "definitions": "The two parts are nearest neighbours of their kinds of site, and an interstitial lies beside its partner or on an atom beside it. A binding energy is the separate parts' energy less the pair's, so it's positive where they attract. At a fixed charge the parts share it in the cheapest way that their counted states allow, which may leave a hole (h⁺) or an electron (e⁻) to the crystal. At a given Fermi level each has its own stable charge, and electrons come and go at that level. A neutral defect is the lowest of its neutral state and its charged ones with their carriers given to the crystal, at the band's edge or self-trapped. Each charge has the lowest sites, shape and spin that were found for it, so a level may join states on unlike sites. Levels are thermodynamic. Stable charges, structures and unlabelled values are HSE06's. A level at or just beyond an edge is of a localised state, and may lie inside the real gap, above all where HSE06's is too narrow. Another functional's values are for the same charges, from its own valence band, and may lie outside its own gap. They're left out where no such state was obtained in it, or its lowest isn't counted. A state isn't counted if a carrier has over 30% of its weight spread on the far half of the atoms, so shallow, hydrogen-like levels are missing, and such a donor or acceptor shows as charged across the gap. Nor is one in which the host breaks down at an extreme charge, by joining its anions with more holes than the parts bring or by further atoms leaving their sites, though most that have a milder charge's shape do count, as do most pairs with v_O at +2. Such states weren't searched in full. A state's energy is its cell's less the perfect cell's, with its electrons exchanged at the valence band's top and no reservoir for its atoms. Its nearest atoms are in Å from its middle. An atom's moment is the spin in its share of the cell, which can be a neighbour's dangling bond's. A small v is a vacancy.", "notes_with_values_in_HSE06_unless_they_name_another_method": ["Some of these results are doubtful; see the notes after them."], "band_gap_eV": {"HSE06": 5.69, "PBE0": 6.45, "r2SCAN": 4.59}, "binding_energies": {"at_fixed_charge": [{"reaction": "Sc_Hf(+1) + Y_Hf(+1) → Sc_Hf–Y_Hf(+2)", "doubt": "Undecided, since in HSE06 it would move by -1.4 eV with the rearranged states that aren't counted.", "binding_eV": {"HSE06": 1.17, "PBE0": 1.17}}, {"reaction": "Sc_Hf(+1) + Y_Hf(0) → Sc_Hf–Y_Hf(+1)", "doubt": "Undecided, since in HSE06 it would move by -0.9 eV with the rearranged states that aren't counted.", "binding_eV": {"HSE06": 1.26, "PBE0": 1.26}}, {"reaction": "Sc_Hf(0) + Y_Hf(0) → Sc_Hf–Y_Hf(0)", "doubt": "Undecided, since in HSE06 it would move by -0.8 eV with the rearranged states that aren't counted.", "binding_eV": {"HSE06": 1.13, "PBE0": 1.13}}, {"reaction": "Sc_Hf(-1) + Y_Hf(-1) → Sc_Hf–Y_Hf(-2)", "binding_eV": {"HSE06": -0.17, "PBE0": -0.17, "r2SCAN": -0.16, "r2SCAN_in_the_large_cell": -0.16}}], "by_fermi_level_in_HSE06": [{"fermi_level": "the host's own trapped hole's", "reaction": "Sc_Hf(+1) + Y_Hf(+1) → Sc_Hf–Y_Hf(+2)", "doubt": "Undecided, since in HSE06 it would move by -1.6 eV with the rearranged states that aren't counted.", "binding_eV": {"HSE06": 1.17}}, {"fermi_level": "mid-gap", "reaction": "Sc_Hf(-1) + Y_Hf(-1) → Sc_Hf–Y_Hf(-2)", "binding_eV": {"HSE06": -0.17}}, {"fermi_level": "the conduction band's bottom", "reaction": "Sc_Hf(-1) + Y_Hf(-1) → Sc_Hf–Y_Hf(-2)", "binding_eV": {"HSE06": -0.17}}], "between_neutral_defects_in_HSE06": {"binding_eV": {"HSE06": 1.13}, "with_their_carriers_in_the_crystal": []}, "further_apart_in_r2SCAN": {"charge": -2, "about": "Some pairings beyond nearest neighbours, on the nearest pair's kinds of site, each relaxed once at its spin, with no search. A negative energy means that it's bound more strongly.", "pairings": [{"sites_apart_Å": 4.54, "energy_above_the_nearest_pair_eV": {"r2SCAN": -0.04}}]}}, "stable_charges_in_HSE06": [2, 1, 0, -2], "charge_transition_levels": [{"transition": "(+2/+1)", "above_valence_band_eV": {"HSE06": 0.17, "PBE0": 0.54}, "below_conduction_band_in_HSE06_eV": 5.52}, {"transition": "(+1/0)", "above_valence_band_eV": {"HSE06": 0.39, "PBE0": 0.78, "r2SCAN": -0.02, "r2SCAN_in_the_large_cell": -0.01}, "below_conduction_band_in_HSE06_eV": 5.3}, {"transition": "(0/-2)", "above_valence_band_eV": {"HSE06": 1.16, "PBE0": 1.55, "r2SCAN": 0.33, "r2SCAN_in_the_large_cell": 0.34}, "below_conduction_band_in_HSE06_eV": 4.52}], "levels_of_metastable_charges_between": [{"transition": "(0/-1)", "above_valence_band_eV": {"HSE06": 1.6, "r2SCAN": 0.42}, "below_conduction_band_in_HSE06_eV": 4.09}, {"transition": "(-1/-2)", "above_valence_band_eV": {"HSE06": 0.73, "r2SCAN": 0.25}, "below_conduction_band_in_HSE06_eV": 4.96}], "parts_alone": {"Sc_Hf": {"stable_charges_in_HSE06": [1, 0, -1], "charge_transition_levels": [{"transition": "(+1/0)", "above_valence_band_eV": {"HSE06": 0.27, "PBE0": 0.65}, "below_conduction_band_in_HSE06_eV": 5.42}, {"transition": "(0/-1)", "above_valence_band_eV": {"HSE06": 0.56, "PBE0": 0.94}, "below_conduction_band_in_HSE06_eV": 5.13}]}, "Y_Hf": {"stable_charges_in_HSE06": [1, 0, -1], "charge_transition_levels": [{"transition": "(+1/0)", "above_valence_band_eV": {"HSE06": 0.25, "PBE0": 0.63}, "below_conduction_band_in_HSE06_eV": 5.44}, {"transition": "(0/-1)", "above_valence_band_eV": {"HSE06": 0.47, "PBE0": 0.85}, "below_conduction_band_in_HSE06_eV": 5.22}]}}, "states": [{"method": "HSE06", "charge": 2, "stable_for_fermi_levels_eV": [0.0, 0.17], "net_spin_μB": 2, "structure": "One Sc lies on a 7-fold site of Hf, with 7 O at 2.03 to 2.28 Å. One Y lies on a 7-fold site of Hf, with 7 O at 2.15 to 2.49 Å. Those two atoms are 3.36 Å apart. Of the host's other atoms, these have drawn together: O–O from 2.79 to 1.45 Å. Of the host's other atoms, these have drawn apart: Hf–O from 2.14 to 3.14 Å. Its largest moments, in μB, are 0.82 on O, 0.51 on O and 0.45 on O.", "energy_eV": {"HSE06": 25460.839}, "of_which_Kumagai_Oba_correction_eV": -0.073, "nearest_atoms": ["Sc 1.01 -1.32 0.22", "Y -1.01 1.32 -0.22", "O 2.79 -2.25 0.56", "O 0.36 -2.65 -1.21", "O 2.18 0.40 0.40", "O -0.05 -2.71 1.43", "O -2.96 0.47 -0.55", "O -0.38 -0.09 1.34", "O 0.20 -0.10 -1.46", "O 0.47 2.67 -1.29", "O 2.12 -0.08 1.77", "O -0.04 2.61 1.44", "O -2.37 3.10 0.39", "O -1.90 2.18 -2.38", "O -1.58 2.86 -4.57"]}, {"method": "HSE06", "charge": 1, "stable_for_fermi_levels_eV": [0.17, 0.39], "net_spin_μB": 1, "structure": "One Sc lies on a 7-fold site of Hf, with 7 O at 2.04 to 2.28 Å. One Y lies on a 7-fold site of Hf, with 7 O at 2.16 to 2.33 Å. Those two atoms are 3.38 Å apart. Of the host's other atoms, these have drawn together: O–O from 2.79 to 1.45 Å. Of the host's other atoms, these have drawn apart: Hf–O from 2.14 to 3.14 Å. Its largest moments, in μB, are 0.82 on O.", "energy_eV": {"HSE06": 25461.004}, "of_which_Kumagai_Oba_correction_eV": -0.122, "nearest_atoms": ["Sc 1.02 -1.33 0.22", "Y -1.02 1.33 -0.22", "O 2.82 -2.24 0.55", "O 0.38 -2.67 -1.21", "O 2.19 0.40 0.42", "O -0.03 -2.73 1.43", "O -2.94 0.38 -0.52", "O -0.36 -0.11 1.36", "O 0.21 -0.13 -1.46", "O -1.91 2.19 -2.14", "O 2.14 -0.09 1.78", "O 0.54 2.63 -1.28", "O -2.41 3.01 0.52", "O -0.02 2.60 1.46"], "next_state_found": {"method": "HSE06", "higher_by_eV": {"HSE06": 0.06}, "net_spin_μB": 1, "structure": "One Sc lies on a 7-fold site of Hf, with 7 O at 2.05 to 2.27 Å. One Y lies on a 7-fold site of Hf, with 7 O at 2.16 to 2.47 Å. Those two atoms are 3.43 Å apart. Of the host's other atoms, these have drawn together: O–O from 2.79 to 1.45 Å. Of the host's other atoms, these have drawn apart: Hf–O from 2.14 to 3.12 Å. Its largest moments, in μB, are 0.54 on O and 0.41 on O."}}, {"method": "HSE06", "charge": 0, "stable_for_fermi_levels_eV": [0.39, 1.16], "net_spin_μB": 0, "structure": "One Sc lies on a 7-fold site of Hf, with 7 O at 2.06 to 2.27 Å. One Y lies on a 7-fold site of Hf, with 7 O at 2.16 to 2.36 Å. Those two atoms are 3.45 Å apart. Of the host's other atoms, these have drawn together: O–O from 2.79 to 1.45 Å. Of the host's other atoms, these have drawn apart: Hf–O from 2.14 to 3.12 Å.", "energy_eV": {"HSE06": 25461.393}, "of_which_Kumagai_Oba_correction_eV": 0, "nearest_atoms": ["Sc 1.05 -1.36 0.21", "Y -1.05 1.36 -0.21", "O 2.86 -2.28 0.52", "O 0.42 -2.72 -1.22", "O 2.25 0.35 0.40", "O 0.01 -2.76 1.42", "O -0.33 -0.14 1.35", "O -2.88 0.27 -0.57", "O -2.30 3.01 0.53", "O 0.24 -0.17 -1.46", "O 2.18 -0.14 1.76", "O -1.86 2.10 -2.21", "O 0.57 2.59 -1.29", "O 0.08 2.54 1.46"], "next_state_found": {"method": "HSE06", "higher_by_eV": {"HSE06": 0.36}, "net_spin_μB": 0, "structure": "One O lies between the sites, with 1 O at 1.45 Å, 2 Hf at 2.20 to 2.84 Å and 1 Y at 2.23 Å. One Sc lies on a 7-fold site of Hf, with 7 O at 2.05 to 2.37 Å. One Y lies on a 7-fold site of Hf, with 7 O at 2.16 to 2.32 Å. A 3-fold site of O is empty, 1.08 Å from the O, 5.85 Å from the Sc and 2.21 Å from the Y."}}, {"method": "HSE06", "charge": -1, "stable_for_fermi_levels_eV": null, "net_spin_μB": 1, "structure": "One Sc lies on a 7-fold site of Hf, with 7 O at 2.05 to 2.25 Å. One Y lies on a 7-fold site of Hf, with 7 O at 2.17 to 2.36 Å. Those two atoms are 4.02 Å apart. Its largest moments, in μB, are 0.81 on O.", "energy_eV": {"HSE06": 25462.994}, "of_which_Kumagai_Oba_correction_eV": 0.295}, {"method": "HSE06", "charge": -2, "stable_for_fermi_levels_eV": [1.16, 5.69], "net_spin_μB": 0, "structure": "One Sc lies on a 7-fold site of Hf, with 7 O at 2.06 to 2.35 Å. One Y lies on a 7-fold site of Hf, with 7 O at 2.16 to 2.35 Å. Those two atoms are 3.99 Å apart.", "energy_eV": {"HSE06": 25463.719}, "of_which_Kumagai_Oba_correction_eV": 0.753, "nearest_atoms": ["Sc -0.21 1.49 1.32", "Y 0.21 -1.49 -1.32", "O 0.95 3.01 0.57", "O 1.52 0.40 1.60", "O -0.97 0.09 -0.10", "O 0.53 2.15 3.22", "O 2.06 -0.43 -1.00", "O 1.41 -3.14 -2.07", "O -1.81 2.62 2.30", "O -0.50 0.02 -2.81", "O 1.00 -2.21 0.68", "O -1.33 -0.09 2.52", "O -1.43 -2.70 -0.27", "O -0.97 -2.61 -3.01", "O -1.40 2.60 -0.38"], "next_state_found": {"method": "HSE06", "higher_by_eV": {"HSE06": 0.04}, "net_spin_μB": 0, "structure": "One Sc lies on a 7-fold site of Hf, with 7 O at 2.05 to 2.29 Å. One Y lies on a 7-fold site of Hf, with 7 O at 2.17 to 2.35 Å. Those two atoms are 3.41 Å apart."}}], "search": {"charges_tried": [-4, -3, -2, -1, 0, 1, 2], "r2SCAN_relaxations_in_the_small_cell": 472, "r2SCAN_relaxations_in_the_main_cell": 37, "HSE06_relaxations": 29}, "host_crystal": {"lattice": "relaxed in r²SCAN", "primitive_cell_Å": ["5.1140 0.0000 -0.0063", "0.0000 5.1815 0.0000", "-0.8642 0.0000 5.2243"], "atoms_Å": ["Hf 0.8923 0.2168 1.5230", "Hf 3.3574 4.9648 3.6950", "Hf 3.7896 2.8075 1.0828", "Hf 0.4602 2.3740 4.1351", "O -0.1845 3.8465 2.7241", "O 4.4343 1.3350 2.4938", "O 4.0022 1.2557 5.1060", "O 0.2476 3.9258 0.1120", "O 1.6318 0.8613 3.4243", "O 2.6180 4.3202 1.7937", "O 2.1859 3.4521 4.4058", "O 2.0639 1.7294 0.8121"], "static_permittivity_in_r2SCAN_xx_yy_zz": [19.8, 18.3, 15.0], "supercells": {"small": {"atoms": 96, "nearest_image_Å": 10.6}, "main": {"atoms": 144, "nearest_image_Å": 12.4, "matrix": [[-1, 2, -1], [1, 2, 1], [2, -1, -1]], "k_point": [0.23, -0.23, -0.208]}, "large": {"atoms": 288, "nearest_image_Å": 15.9}}}, "notes_on_the_results": {"notes_with_values_in_HSE06_unless_they_name_another_method": ["Sc_Hf–Y_Hf(+2) has more bonds between the host's anions than at -2, so its further holes may be held by the rearranged host as much as by the defect.", "Sc_Hf–Y_Hf(+1) has more bonds between the host's anions than at -2, so its further holes may be held by the rearranged host as much as by the defect.", "Sc_Hf–Y_Hf(+1) has a state in which atoms of the host have joined or left their sites to take the further holes, which isn't counted. It would lie under the less positive charges for a Fermi level below 0.47 eV. The state that is given lies 0.08 eV above it.", "Sc_Hf–Y_Hf(+2) has a state in which atoms of the host have joined or left their sites to take the further holes, which isn't counted. It would lie under the less positive charges for a Fermi level below 0.48 eV. The state that is given lies 0.40 eV above it.", "Sc_Hf(+1) has a state in which atoms of the host have joined or left their sites to take the further holes, which isn't counted. It would lie under the less positive charges for a Fermi level below 0.90 eV. The state that is given lies 0.98 eV above it.", "Sc_Hf(+2) has a state in which atoms of the host have joined or left their sites to take the further holes, which isn't counted. It would lie under the less positive charges for a Fermi level below 0.68 eV.", "Y_Hf(+1) has a state in which atoms of the host have joined or left their sites to take the further holes, which isn't counted. It would lie under the less positive charges for a Fermi level below 0.79 eV. The state that is given lies 0.87 eV above it.", "Y_Hf(+2) has a state in which atoms of the host have joined or left their sites to take the further holes, which isn't counted. It would lie under the less positive charges for a Fermi level below 0.56 eV.", "In HSE06 the host traps a hole by itself, 0.10 eV from the band's edge, so a further one that a defect holds no more than 0.05 eV deeper isn't counted."]}, "run_times": ["search of many r²SCAN relaxations, four at a time, in the small cell, 9 runs (96 atoms): 906 to 5,700 s each on 16 vCPUs (AMD EPYC).", "r²SCAN relaxation, in the main cell, 39 runs: 66 to 662 s each on 8 vCPUs (AMD EPYC, Intel Xeon).", "HSE06 band edges, in the primitive cell (12 atoms): 17 s on 32 vCPUs (AMD EPYC).", "r²SCAN band edges, in the primitive cell, 2 runs (12 atoms): 8 to 42 s each on 32 vCPUs (AMD EPYC).", "HSE06 relaxation, in the main cell, 30 runs: 7 to 43 s each on one H100.", "HSE06 relaxation, in the main cell, which ended unfinished: 21 s on one H100.", "r²SCAN relaxation, in the large cell: 94 s on 32 vCPUs (AMD EPYC).", "r²SCAN relaxation, in the large cell, 4 runs: 7 to 14 s each on one H100.", "PBE0 relaxation, in the main cell, 5 runs: 6 to 12 s each on one H100.", "PBE0 band edges, in the primitive cell (12 atoms): 15 s on 32 vCPUs (AMD EPYC)."]}